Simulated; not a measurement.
{"subject": "A step of wet etching: the Al–O bond of Al(OH)F(H₂O)–OAl(OH)₂(H₂O), attacked in water by H₃O⁺ (hydrolysis), with 3 further water molecules", "context": "The cluster is a free molecule that stands for one site of Al₂O₃, with no lattice to hold it. A metal starts with at most four neighbours here, fewer than it has in many solids, and so may react far more easily than its film. Its levels include its uptake of water, which is taken to be fast, so they aren't like for like with a nonmetal's. It can take up only the case's own few waters, which it shares with any second metal, so it may still have too few. The etchant is met in acid baths. Clusters and etchants are crossed systematically, so this needn't be a workable etch, and one step's rate isn't a film's etch rate.", "cluster_smiles": "[OH][Al]([OH])(<-[OH2])[O:2][Al:1]([OH])(<-[OH2])[F]", "etchant_smiles": "[OH3+:3]", "numbered_atoms": "1 is the centre, 2 leaves it, and 3 or an atom like it attacks. Protons on N, O, S and halogens are free to move, so the names are of the starting forms.", "total_charge": 1, "method": {"search": "A learned potential (OrbMol-v2), with a correction for the solvent that we fitted to DFT, searched at random for the complexes, intermediates and saddles, with protons passing directly or by way of the other molecules. It kept only paths on which the named etchant breaks the named bond, though a water may bind the centre too, and which leave the cluster's other bonds whole. So an attack by another of the molecules, on another bond or on a capping group may be faster. It also left out structures with a further bridge to a metal, which can be much lower. Most of that search ran on a quicker network that we taught to copy the potential, which then refined the lowest. A second search tried more of the waters on each metal, and other ways of sharing them and their protons, at the minima and saddles of the likelier paths, and a third did so again at those that then seemed to decide the barrier. DFT converged those that seemed clearly lower, and ωB97M-V chose among them. B3LYP-D4 binds each of a metal's ligands about 10 kJ/mol more weakly than ωB97M-V. That, and its liking for H₃O⁺, were then allowed for in choosing those forms, the paths and the side wells. All structures are closed shells, so no path by way of radicals, or of the solid's own electrons and holes, was searched.", "structures_and_vibrations": "B3LYP-D4 in PySCF, in a C-PCM continuum of water with SMD's radii (but at least 2 Å for metals), then converged the lowest candidates, followed each saddle downhill to both its ends by relaxations in short steps, and gave the vibrations, by differences of its forces. Its basis is def2-SVP on H to F, and def2-TZVP on heavier atoms without the main groups' f functions, with diffuse functions on N, chalcogens and halogens. Every structure, vibration and energy here is from DFT or beyond. ", "energies": "Final energies are single points by PySCF, in the def2-TZVPD basis with density fitting, in SMD's continuum of water at 25 °C, with SMD18's radii for Br and I and at least 2 Å for each metal. Elements past Kr have def2's scalar-relativistic core potentials, and there is no other relativity, no spin–orbit coupling and no counterpoise correction. The second continuum is C-PCM, with 1.2 times the van der Waals radii (1.32 Å for H, and at least 2.4 Å for metals) and no surface tensions. The values in a vacuum are on the same structures. There most ions with two or more negative charges don't bind their last electrons, which only the basis holds in. CCSD(T) is a composite estimate of its basis limit in a vacuum, with ωB97M-V's solvation energy added: Hartree–Fock in quadruple zeta, MP2's correlation extrapolated from triple and quadruple zeta (both by PySCF), and Psi4's DLPNO-CCSD(T) less its local MP2 in triple zeta, with its normal cut-offs, but for a tight one on pairs and looser ones on triples. The bases are jun-cc-pV(n+d)Z for H, B to F and Al to Cl, cc-pwCVnZ for the d block, and aug-cc-pwCVnZ less its highest diffuse shell for the heavier p block, with core potentials from Cu on. The d block's outer cores and the heavier p block's d shells are correlated, and other cores are frozen. On 14 small reactions of ours, the local approximation was 0.014 eV (0.6% of their mean size) from canonical CCSD(T) on average, and at most 0.04 eV (3%), and bound every complex a little too weakly.", "charges_and_bond_orders": "Charges, Wiberg's bond orders (both in intrinsic atomic orbitals) and frontier levels are ωB97M-V's in SMD. Atoms are numbered by their lines in that point's own structure, and angles are in degrees.", "free_energies": "A free energy adds to each method's energy the zero-point and thermal terms of a rigid rotor and harmonic oscillator, with Grimme's free-rotor entropy for soft modes, at 1 mol/L. Each state is the lowest arrangement that was found for it, with no symmetry number or entropy of conformers, so values are for one bond. Changes of conformer and of hydrogen bonds, the moves of protons away from an intermediate's centre or within the reactants' and products' complexes, and a metal's uptake of water are all taken to be fast.", "barriers_and_rates": "The barrier is the largest rise in free energy along the path, from the separate reactants, their complex, or any intermediate that is reached before that rise's top. B3LYP-D4, with estimated thermal terms, judges which minima off the path are so reached. But where such a minimum seemed deep enough to raise the barrier, and its way in lay within about 30 kJ/mol of that top, ωB97M-V at 25 °C settles it for all methods. Every method's barrier is along the path that is lowest by ωB97M-V, which needn't be its own lowest. Rates are Eyring's, with no tunnelling or recrossing. The continuum is that of pure water at 25 °C at every temperature, which is a rough stand-in for a hot or concentrated bath, and its own entropy is counted in the energy. Bringing molecules together costs a gas's entropy here, so a barrier from the separate reactants probably grows too fast with temperature, by roughly 15 kJ/mol in 100 K, and these rates give no reliable activation energy."}, "known_errors": "These calculations missed their check against measurements, in every method. On 31 measured rates of molecules in water, ωB97M-V's barriers are 13 kJ/mol (17%) off on average, which is over a hundredfold in rate. It orders 49 of 53 clearly different pairs of molecules' rates rightly, but its differences are about as far off as the measured ones are large. Against 19 etch rates of Si, Ge and their compounds, each taken as one site's barrier, it's 27 kJ/mol (30%) off, and orders only 16 of 21 clear pairs rightly, so it doesn't predict selectivities. Its 22 activation energies are 30 kJ/mol (51%) too low on average. No molecule tested an oxidation, fluoride's attack on Si, or any bond of Si or Ge but Si–O, and nothing tested HfO₂, ZrO₂, a low-k film or any III–V compound but AlN. For metals, ωB97M-V's barriers are 15 kJ/mol (29%) too low on average for eight exchanges on dissolved Al and Ga. Against nine etch rates of metals' oxides they are 44 (54%) too low, and order only 8 of 14 clear pairs rightly. Water's own path also runs in such a bath, so a barrier above water's doesn't mean that this etchant slows the step. In our own tests, three new searches in place of the one, with an earlier and less thorough way of following them up, moved 102 barriers by 4 kJ/mol (6%) on average, 13 of them by over 10, and by at most 26. Converging and vibrating the structures again in a triple-zeta basis on every atom moved 21 smaller cases' barriers by 1.2 kJ/mol (1.4%) on average, and by at most 4. The forces leave out the grid's response. Adding it, on a finer grid, moved 34 structures' free energies by 0.3 kJ/mol on average (0.4% of a typical barrier), and by at most 3.", "separate_reactants": {"about": "The zero of every level is the cluster alone at 1 mol/L, and the etchant together with its waters at 1 mol/L, each in the continuum. The cluster's form has OH(Al) and OH(Al)(Al) in place of the named form's O(Al)(Al) and OH₂(Al), since none was found that is clearly lower by ωB97M-V. Its metal has taken up no more water there, so the other levels include any that it then binds.", "cluster": {"centre": "Al6", "centre's_charge": 1.63, "centre's_neighbours": [{"atoms": "Al6–O5", "group": "OH(Al), which leaves", "length_ang": 1.831, "bond_order": 0.42, "charge": -0.9, "hydrogen_bonds_accepted": 0}, {"atoms": "Al6–O7", "group": "OH", "length_ang": 1.731, "bond_order": 0.67, "charge": -0.99, "hydrogen_bonds_accepted": 0, "angle_from_the_leaving_atom": 112}, {"atoms": "Al6–O8", "group": "OH", "length_ang": 1.767, "bond_order": 0.54, "charge": -0.9, "hydrogen_bonds_accepted": 1, "angle_from_the_leaving_atom": 100}, {"atoms": "Al6–F9", "group": "F", "length_ang": 1.7, "bond_order": 0.56, "charge": -0.66, "hydrogen_bonds_accepted": 0, "angle_from_the_leaving_atom": 107}], "highest_filled_eV": -11.064, "lowest_empty_eV": 0.418}, "etchant_with_its_waters": {"molecules": "H₃O⁺ + 3 H₂O", "highest_filled_eV": -12.24, "imaginary_modes_counted_as_real_per_cm": ["30i"]}}, "mechanism": "hydrolysis, in which the metal's uptake of water isn't counted as a step of its own", "lowest_path_found": [{"point": "the reactants' complex", "molecules": "Al₂H₁₂O₈F⁺ + 2 H₂O", "free_energy_at_25_C_kJ_per_mol": {"ωB97M-V": -59.2, "PBE0-D3(BJ)": -52.3, "r²SCAN-D4": -63.0, "LC-ωPBE-D3(BJ)": -54.9, "ωB97M-V in C-PCM": -78.6}, "energy_without_thermal_terms_by_ωB97M-V_kJ_per_mol": -142.2, "centre": "Al6", "centre's_charge": 1.53, "centre's_neighbours": [{"atoms": "Al6–O5", "group": "OH(Al), which leaves", "length_ang": 1.885, "bond_order": 0.38, "charge": -0.89, "hydrogen_bonds_accepted": 0}, {"atoms": "Al6–O7", "group": "OH₂", "length_ang": 1.924, "bond_order": 0.37, "charge": -0.72, "hydrogen_bonds_accepted": 0, "angle_from_the_leaving_atom": 88}, {"atoms": "Al6–O8", "group": "OH₂", "length_ang": 1.923, "bond_order": 0.37, "charge": -0.73, "hydrogen_bonds_accepted": 0, "angle_from_the_leaving_atom": 91}, {"atoms": "Al6–F9", "group": "F", "length_ang": 1.745, "bond_order": 0.5, "charge": -0.69, "hydrogen_bonds_accepted": 0, "angle_from_the_leaving_atom": 177}, {"atoms": "Al6–O11", "group": "OH₂", "length_ang": 2.001, "bond_order": 0.32, "charge": -0.69, "hydrogen_bonds_accepted": 0, "angle_from_the_leaving_atom": 86}, {"atoms": "Al6–O12", "group": "OH₂", "length_ang": 1.919, "bond_order": 0.37, "charge": -0.72, "hydrogen_bonds_accepted": 0, "angle_from_the_leaving_atom": 89}], "imaginary_modes_counted_as_real_per_cm": ["8i"]}, {"point": "saddle 1", "what": "Between the two ends of its descents, Al6–O5 breaks.", "unstable_mode_per_cm": "91i", "that_mode_mostly_changes": ["O5–Al6"], "free_energy_at_25_C_kJ_per_mol": {"ωB97M-V": 3.7, "PBE0-D3(BJ)": 4.0, "r²SCAN-D4": -8.4, "LC-ωPBE-D3(BJ)": 6.1, "ωB97M-V in C-PCM": 1.2}, "energy_without_thermal_terms_by_ωB97M-V_kJ_per_mol": -88.3, "centre": "Al6", "centre's_charge": 1.57, "centre's_neighbours": [{"atoms": "Al6–O5", "group": "OH(Al), which leaves", "length_ang": 2.897, "bond_order": 0.09, "charge": -0.9, "hydrogen_bonds_accepted": 1}, {"atoms": "Al6–O7", "group": "OH₂", "length_ang": 1.897, "bond_order": 0.4, "charge": -0.73, "hydrogen_bonds_accepted": 0, "angle_from_the_leaving_atom": 83}, {"atoms": "Al6–O8", "group": "OH₂", "length_ang": 1.87, "bond_order": 0.41, "charge": -0.72, "hydrogen_bonds_accepted": 0, "angle_from_the_leaving_atom": 74}, {"atoms": "Al6–F9", "group": "F", "length_ang": 1.71, "bond_order": 0.55, "charge": -0.67, "hydrogen_bonds_accepted": 0, "angle_from_the_leaving_atom": 179}, {"atoms": "Al6–O11", "group": "OH₂", "length_ang": 1.904, "bond_order": 0.38, "charge": -0.72, "hydrogen_bonds_accepted": 0, "angle_from_the_leaving_atom": 85}, {"atoms": "Al6–O12", "group": "OH₂", "length_ang": 1.869, "bond_order": 0.42, "charge": -0.74, "hydrogen_bonds_accepted": 0, "angle_from_the_leaving_atom": 76}]}, {"point": "the products' complex", "molecules": "AlH₁₀O₅F²⁺ + AlH₄O₄⁻ + H₂O", "free_energy_at_25_C_kJ_per_mol": {"ωB97M-V": -40.8, "PBE0-D3(BJ)": -33.0, "r²SCAN-D4": -45.3, "LC-ωPBE-D3(BJ)": -36.2, "ωB97M-V in C-PCM": -54.7}, "energy_without_thermal_terms_by_ωB97M-V_kJ_per_mol": -124.5, "centre": "Al6", "centre's_charge": 1.53, "centre's_neighbours": [{"atoms": "Al6–O5", "group": "OH(Al), which leaves", "length_ang": 6.011, "bond_order": 0, "charge": -0.99, "hydrogen_bonds_accepted": 0}, {"atoms": "Al6–O7", "group": "OH₂", "length_ang": 1.911, "bond_order": 0.38, "charge": -0.73, "hydrogen_bonds_accepted": 0}, {"atoms": "Al6–O8", "group": "OH₂", "length_ang": 1.978, "bond_order": 0.33, "charge": -0.69, "hydrogen_bonds_accepted": 0}, {"atoms": "Al6–F9", "group": "F", "length_ang": 1.745, "bond_order": 0.49, "charge": -0.69, "hydrogen_bonds_accepted": 0}, {"atoms": "Al6–O11", "group": "OH₂", "length_ang": 1.897, "bond_order": 0.39, "charge": -0.75, "hydrogen_bonds_accepted": 0}, {"atoms": "Al6–O12", "group": "OH₂", "length_ang": 1.904, "bond_order": 0.38, "charge": -0.73, "hydrogen_bonds_accepted": 0}, {"atoms": "Al6–O13", "group": "OH₂", "length_ang": 1.967, "bond_order": 0.34, "charge": -0.71, "hydrogen_bonds_accepted": 0}]}], "barrier": {"at_25_C_kJ_per_mol": {"ωB97M-V": 62.9, "PBE0-D3(BJ)": 56.3, "r²SCAN-D4": 54.6, "LC-ωPBE-D3(BJ)": 61.0, "ωB97M-V in C-PCM": 79.8}, "range_over_the_methods_kJ_per_mol": 25.2, "that_range_as_percent_of_ωB97M-V's_barrier": 40, "by_ωB97M-V_it_runs": "from the reactants' complex to saddle 1", "its_parts_by_ωB97M-V_kJ_per_mol": {"energy_in_a_vacuum": 108.9, "the_continuum": -55.0, "zero_point_energy": 0.9, "thermal_enthalpy": -6.1, "minus_T_times_entropy": 14.2}, "the_same_rise_by_the_structures'_B3LYP-D4_kJ_per_mol": 56.7}, "rates": [{"celsius": 25, "barrier_by_ωB97M-V_kJ_per_mol": 62.9, "log10_of_the_rate_per_second_with_1_mol_per_L_of_etchant": {"ωB97M-V": 1.8, "PBE0-D3(BJ)": 2.9, "r²SCAN-D4": 3.2, "LC-ωPBE-D3(BJ)": 2.1, "ωB97M-V in C-PCM": -1.2}}, {"celsius": 80, "barrier_by_ωB97M-V_kJ_per_mol": 65.4, "log10_of_the_rate_per_second_with_1_mol_per_L_of_etchant": {"ωB97M-V": 3.2, "PBE0-D3(BJ)": 4.2, "r²SCAN-D4": 4.4, "LC-ωPBE-D3(BJ)": 3.5, "ωB97M-V in C-PCM": 0.7}}, {"celsius": 160, "barrier_by_ωB97M-V_kJ_per_mol": 69.3, "log10_of_the_rate_per_second_with_1_mol_per_L_of_etchant": {"ωB97M-V": 4.6, "PBE0-D3(BJ)": 5.4, "r²SCAN-D4": 5.6, "LC-ωPBE-D3(BJ)": 4.8, "ωB97M-V in C-PCM": 2.6}}], "net_reaction": {"about": "That bond's reaction with the neutral reagent, between separate molecules in the continuum with no explicit water, each at 1 mol/L but for water, which is pure. The form of [OH][Al]([OH])(<-[OH2])[O][Al]([OH])(<-[OH2])[F] that is used has OH(Al) and OH(Al)(Al) in place of the named form's O(Al)(Al) and OH₂(Al), since none was found that is clearly lower by ωB97M-V. Against eight measured equilibria, ωB97M-V's net reactions are 28 kJ/mol (109%) too favourable for the four in which HF replaces a borate's OH, and 6 (47%) off on average for the rest.", "smiles": "O + [OH][Al]([OH])(<-[OH2])[O][Al]([OH])(<-[OH2])[F] >> [OH][Al]([OH])(<-[OH2])[F] + [OH][Al]([OH])([OH])<-[OH2]", "free_energy_at_25_C_kJ_per_mol": {"ωB97M-V": 36.9, "PBE0-D3(BJ)": 44.3, "r²SCAN-D4": 43.5, "LC-ωPBE-D3(BJ)": 41.5, "CCSD(T)": 36.4, "ωB97M-V in C-PCM": 47.3}, "energy_without_thermal_terms_by_ωB97M-V_kJ_per_mol": 63.3}, "starts_in_the_search": 12286, "series": ["M(OH)F(H₂O)–OM(OH)₂(H₂O), in which what changes is the element M", "Al(OH)F(H₂O)–OAl(OH)₂(H₂O) with each etchant"], "structures_ang": {"the separate cluster": ["O 0.188 0.718 1.629", "Al 0.192 -1.062 1.179", "O -1.092 -1.933 1.940", "O 1.684 -1.847 1.555", "O -0.029 -0.816 -0.615", "Al -0.517 0.610 -1.654", "O 0.521 0.800 -3.027", "O -0.513 1.889 -0.435", "F -2.091 0.299 -2.218", "H -0.220 1.012 2.460", "H -2.003 -1.649 1.789", "H 2.509 -1.476 1.215", "H 0.140 -1.624 -1.130", "H 1.460 0.973 -2.879", "H -0.104 1.355 0.838", "H -0.126 2.751 -0.647"], "the reactants' complex": ["O 0.421 2.408 -1.903", "Al -0.687 1.206 -1.268", "O -1.523 1.883 0.132", "O -1.750 0.403 -2.406", "O 0.241 -0.174 -0.552", "Al 0.509 -0.948 1.146", "O -0.831 -2.255 0.703", "O -0.751 0.272 1.934", "F 0.801 -1.719 2.682", "O 2.362 2.408 -0.012", "O 1.825 -2.142 0.227", "O 1.966 0.270 1.424", "O -2.657 -1.773 -1.092", "H 0.751 2.308 -2.806", "H -1.404 2.822 0.332", "H -2.397 -0.966 -1.618", "H -2.384 0.922 -2.919", "H -1.560 -2.056 0.025", "H -1.141 0.981 1.305", "H -1.486 -0.122 2.429", "H 1.717 2.452 -0.770", "H 0.762 -0.658 -1.212", "H 3.242 2.395 -0.420", "H 1.614 -3.090 0.200", "H 2.750 -2.072 0.517", "H 2.230 0.475 2.334", "H 2.109 1.099 0.856", "H -1.218 -2.778 1.422", "H -3.511 -1.553 -0.691"], "saddle 1": ["O -1.640 0.983 -1.642", "Al -0.302 1.866 -0.868", "O -0.655 2.183 0.856", "O 0.159 3.360 -1.633", "O 0.857 0.533 -0.775", "Al -0.405 -1.590 0.740", "O 0.671 -2.701 -0.359", "O 1.095 -1.064 1.727", "F -1.117 -2.855 1.644", "O 1.409 1.376 2.421", "O -1.336 -0.179 1.616", "O -1.526 -1.347 -0.735", "O 1.489 -1.419 -2.409", "H -2.512 1.394 -1.721", "H -1.209 2.932 1.116", "H 1.370 -3.246 0.039", "H 0.272 3.376 -2.592", "H 1.034 -2.298 -1.230", "H 1.967 -1.387 1.450", "H 1.221 -0.095 2.054", "H 1.228 1.548 3.358", "H 1.667 0.692 -0.273", "H 0.678 1.821 1.917", "H -2.303 -0.269 1.625", "H -1.134 0.798 1.384", "H -1.449 -1.969 -1.475", "H -1.656 -0.383 -1.140", "H 0.887 -1.484 -3.167", "H 1.241 -0.575 -1.927"], "the products' complex": ["O 1.325 -2.196 0.126", "Al 0.828 -1.986 1.816", "O 1.068 -0.263 2.175", "O -0.937 -2.188 1.821", "O 1.709 -3.102 2.829", "Al -1.179 0.607 -0.916", "O -2.026 -0.274 0.553", "O -2.103 2.250 -0.317", "F -2.494 0.312 -2.025", "O 2.222 2.000 -1.514", "O 0.269 1.135 0.191", "O -0.281 -0.992 -1.426", "O -0.301 1.644 -2.339", "H 2.256 -2.084 -0.111", "H 0.791 0.077 3.037", "H 0.672 1.819 -2.265", "H -1.312 -3.055 1.615", "H -2.479 0.282 1.205", "H -1.567 2.969 0.059", "H -2.731 2.660 -0.934", "H 2.931 1.393 -1.782", "H 1.565 -3.070 3.784", "H 2.630 2.879 -1.472", "H 1.092 1.452 -0.247", "H 0.551 0.592 1.016", "H -0.811 -1.667 -1.876", "H 0.399 -1.477 -0.816", "H -1.604 -1.070 1.058", "H -0.482 1.353 -3.246"]}, "run_times": ["search by a learned potential (OrbMol-v2) plus a model of solvation (29 atoms): 580 s on 32 vCPUs (AMD EPYC).", "convergence of saddles, with the descents to their ends, by B3LYP-D4 in C-PCM water, in PySCF (29 atoms): 867 s on 8 vCPUs (AMD EPYC).", "relaxation of the lowest candidates by B3LYP-D4 in C-PCM water, in PySCF, 5 runs (16 to 29 atoms): 153 to 532 s each on 8 vCPUs (AMD EPYC).", "search by a learned potential (OrbMol-v2) plus a model of solvation, 7 runs (13 to 29 atoms): 55 to 1,085 s each on 16 vCPUs (AMD EPYC, Intel Xeon).", "vibrations by B3LYP-D4 in C-PCM water, in PySCF, 3 runs (29 atoms): 672 to 865 s each on 32 vCPUs (AMD EPYC).", "def2-TZVPD single points in PySCF, in four functionals in SMD water, and in ωB97M-V also in C-PCM and a vacuum, 4 runs (29 atoms): 574 to 812 s each on 8 vCPUs (AMD EPYC, Intel Xeon).", "vibrations by B3LYP-D4 in C-PCM water, in PySCF, 2 runs (16 atoms): 199 to 243 s each on 16 vCPUs (AMD EPYC).", "def2-TZVPD single points in PySCF, in four functionals in SMD water, and in ωB97M-V also in C-PCM and a vacuum, 6 runs (3 to 16 atoms): 18 to 351 s each on 4 vCPUs (AMD EPYC).", "relaxation of the lowest candidates by B3LYP-D4 in C-PCM water, in PySCF, 4 runs (3 to 13 atoms): 17 to 145 s each on 4 vCPUs (AMD EPYC).", "vibrations by B3LYP-D4 in C-PCM water, in PySCF, 4 runs (3 to 13 atoms): 7 to 184 s each on 4 vCPUs (AMD EPYC, Intel Xeon).", "search by a learned potential (OrbMol-v2) plus a model of solvation, 3 runs (3 to 10 atoms): 10 to 229 s each on 4 vCPUs (AMD EPYC)."]}